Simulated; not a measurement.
{"formula": "Cr2IrAl2B2", "space_group": "Cmmm", "property": "Bader charges", "method": {"name": "r²SCAN, with Bader's analysis of the density", "program": "our DFT code", "known_error": "In our tests on over 100 crystals, our DFT code's and VASP's mean charges of an element differed by 0.01 e in the median, and by about 0.3 e at most, in perchlorates, where our DFT code's match a calculation with all the electrons."}, "notes": ["A Bader charge is not an oxidation state: in a salt it's usually smaller, and in an alloy it also counts how the atoms share the space.", "Our own script averages the atoms' charges, and gives any maximum of the density on a bond between two like atoms of a non-metal or metalloid to those atoms.", "Electrons between the atoms, as in an electride, count as an atom's unless the density has a maximum there.", "The values leave out spin–orbit coupling.", "The remaining notes are on the crystal's structure and ground state.", "r²SCAN puts the magnetic metals Cr, Fe and Co too low in energy beside many of their compounds, so one that has been made can seem unstable, most of all where that element is among its competing phases."], "caution": "The crystal's structure or ground state is in some doubt; see the notes after the results.", "structure": {"cell": {"a": 2.935, "b": 16.908, "c": 2.955}, "sites": [["Cr", "4i", 0, 0.1841, 0], ["Ir", "2a", 0, 0, 0], ["Al", "4j", 0, 0.4113, 0.5], ["B", "4j", 0, 0.2789, 0.5]], "relaxed_in": "r²SCAN", "starting_structure": "a calculated one, made by putting other elements into a structure from the Materials Project or the Crystallography Open Database and relaxing it with the learned potential PET-OMat"}, "values": {"mean_charges_e": {"Cr": 0.5, "Ir": -2.85, "Al": 2.13, "B": -1.2}, "mean_basin_volumes_Å3": {"Cr": 10.2, "Ir": 24.7, "Al": 4.7, "B": 9.4}}, "ground_state": {"method": "r²SCAN", "program": "our DFT code", "energy_above_hull_meV_per_atom": 24, "magnetic_order": "ferromagnetic", "kind_of_order_is_decided_in_this_method": false}, "notes_on_the_results": {"notes": ["The remaining notes are on the crystal's structure and ground state.", "The magnetic order is undecided, since the lowest states are too close to rank with confidence. DFT often gives a metal weak moments that the real one lacks, so this one's may not be real."]}, "run_times": {"this_property": ["Our DFT code, r²SCAN single point with Bader charges (7 atoms, 1,440 k-points, spin-polarised): 27 s on 16 vCPUs (AMD EPYC)."]}}